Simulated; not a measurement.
{"material": "amorphous In₅₄Sn₄₆ oxide", "family": "amorphous oxide semiconductors", "design": {"base": "Sn", "second": "In", "second_percent": 54, "third": null, "third_percent": 0, "fourth": null, "fourth_percent": 0}, "nominal_atomic_percent": {"In": 19.78, "O": 63.37, "Sn": 16.85}, "method": "One cell of this glass, which learned potentials quenched from the melt and DFT then relaxed. One cell's values scatter about the glass's. Springs kept the hot anions from pairing. So fast a quench leaves more disorder than a real glass has, and the composition may really crystallise or unmix. VASP then calculated the cells in r²SCAN+rVV10 at one k-point, without spin. A cell counts as relaxed if no force is over 0.15 eV/Å. A learned potential proposes how the ions follow a strain or a field, and directions in which it slides are pinned. That can leave one cell's modulus a fifth too high. The moduli are Voigt's averages, an upper bound. Neighbours are counted within 1.32 times the cation's usual distance to its three nearest anions, and their means are over the cations. The mean bond length averages each kind of bond's median. The formation energy is from the elements' crystals and molecules, whose runs had their own cutoff and k-meshes, with no correction. The electrons' responses are plain r²SCAN's. The spectrum is of independent electrons on a finer mesh, with the empty bands raised by HSE06's shift. Tauc's line is fitted where α is 30,000 to 200,000 per cm, and no gap is given where it ends well below the cells' lowest transitions. The index is at 633 nm, from ε∞ in a finite field, with that spectrum's dispersion.", "check_against_measurements": {"summary": "Against measurements on dense films and bulk glasses of oxides and oxynitrides, this method's mean error, and its root-mean-square error in a change, were: density 1% low and 5% (45 cases); Young's modulus 18% low and 21% (29 cases); index 1% high and 3% (34 cases); dielectric constant κ 3% low and 37% (76 cases); Tauc gap 13% low and 23% (31 cases, and 1 with no value). Over amorphous materials of all sorts, they were 1% high and 2% for 50 bond lengths, and 1% high and 13% for 53 coordination numbers. No formation energy or thermal conductivity was compared.", "properties": {"density": {"bar": "met", "least_change_taken_as_resolved": "12%"}, "Young's modulus": {"bar": "missed, with an error in a change of 21% (23% among films), against a bar of 11% and 64% for predicting no change", "least_change_taken_as_resolved": "26%"}, "refractive index": {"bar": "missed, with an error in a change of 4.1% among films, against a bar of 3.5% and 19% for predicting no change", "least_change_taken_as_resolved": "7%"}, "dielectric constant κ": {"bar": "missed, with an error in a change of 37% (45% among films), against a bar of 15% and 90% for predicting no change", "least_change_taken_as_resolved": "57%"}, "mean bond length": {"bar": "missed, with an error in a change of 2.7% among films, against a bar of 2% and 22% for predicting no change", "least_change_taken_as_resolved": "4%"}, "mean coordination number": {"bar": "missed, with an error in a change of 13% (15% among films), against a bar of 10% and 69% for predicting no change", "least_change_taken_as_resolved": "17%"}}}, "atoms_in_the_cell": {"In": 20, "O": 64, "Sn": 17}, "density_g_per_cm3": 6.824, "youngs_modulus_gpa": 122.119, "mean_coordination": 5.865, "mean_bond_length_angstrom": 2.128, "formation_energy_ev_per_atom": -1.767, "static_dielectric_constant": 17.28, "bulk_modulus_gpa": 112.082, "shear_modulus_gpa": 46.313, "hse06_gap_between_levels_at_gamma_ev": 2.098, "failures": [], "structure_from_the_learned_potential": {"cubic_cell_side_angstrom": 10.919, "positions_angstrom": {"In": [[6.647, 8.093, 3.487], [9.389, 4.383, 4.467], [9.144, 9.781, 0.864], [9.148, 10.38, 5.901], [5.145, 0.073, 1.708], [10.567, 4.415, 7.361], [6.605, 2.75, 7.059], [1.73, 4.424, 3.855], [7.37, 4.918, 1.828], [5.382, 8.368, 8.086], [4.757, 5.758, 5.075], [4.432, 2.137, 4.053], [1.184, 6.734, 10.204], [7.228, 2.575, 10.63], [6.078, 10.872, 5.697], [0.002, 7.218, 5.514], [8.828, 8.346, 8.488], [10.498, 1.086, 9.104], [2.659, 9.552, 10.36], [6.286, 7.506, 0.208]], "O": [[4.221, 10.052, 9.115], [7.871, 3.868, 5.875], [6.394, 0.65, 0.007], [2.652, 7.718, 0.424], [0.041, 3.365, 5.509], [2.471, 0.416, 7.147], [5.292, 8.823, 1.654], [4.423, 10.82, 3.874], [1.583, 10.781, 4.793], [5.368, 6.217, 1.729], [10.69, 5.998, 0.913], [6.097, 3.566, 1.141], [5.098, 6.751, 9.563], [5.098, 1.797, 5.946], [3.643, 4.278, 10.669], [2.696, 5.602, 5.354], [8.453, 1.659, 9.072], [4.424, 7.048, 6.837], [9.893, 0.185, 4.076], [8.932, 3.649, 0.498], [8.788, 0.809, 1.522], [9.182, 10.147, 9.77], [2.786, 1.655, 10.06], [7.257, 7.281, 7.715], [2.222, 8.744, 3.201], [0.825, 2.682, 7.96], [2.853, 5.348, 8.594], [4.482, 7.795, 4.02], [5.945, 0.959, 8.107], [3.752, 3.012, 8.136], [6.693, 6.537, 4.907], [7.709, 5.996, 0.06], [0.569, 0.604, 1.943], [8.97, 2.859, 3.118], [7.701, 9.969, 7.388], [1.058, 3.192, 2.139], [2.833, 5.592, 2.371], [0.146, 5.825, 3.815], [7.835, 1.18, 5.567], [6.267, 1.386, 2.926], [0.663, 6.202, 7.184], [1.935, 8.445, 6.041], [6.352, 3.591, 9.082], [4.893, 4.179, 3.654], [10.842, 8.849, 1.561], [8.123, 8.196, 1.827], [8.848, 4.776, 8.421], [9.371, 5.915, 5.957], [10.275, 8.807, 6.931], [10.235, 8.432, 4.019], [0.371, 2.113, 10.767], [10.074, 7.224, 9.645], [4.654, 9.608, 6.382], [6.824, 8.94, 9.691], [3.745, 2.34, 1.979], [7.38, 9.869, 4.295], [8.563, 5.83, 3.109], [10.766, 0.448, 6.979], [5.642, 4.795, 6.95], [2.474, 2.627, 4.746], [3.143, 10.718, 1.096], [0.964, 10.394, 9.396], [0.536, 4.776, 9.657], [2.032, 8.098, 8.663]], "Sn": [[10.211, 2.379, 1.558], [1.158, 9.683, 7.531], [8.102, 1.01, 3.524], [4.828, 4.86, 8.913], [3.958, 1.019, 8.382], [3.319, 9.446, 4.826], [0.525, 9.976, 3.236], [2.122, 1.568, 1.096], [3.595, 7.507, 2.197], [1.231, 1.675, 5.974], [2.556, 6.664, 7.117], [4.303, 4.342, 1.665], [7.281, 10.867, 9.22], [10.015, 7.097, 2.422], [7.499, 5.701, 6.627], [9.457, 5.356, 10.26], [2.137, 3.501, 9.353]]}}, "structure_relaxed_by_dft": {"cubic_cell_side_angstrom": 10.911, "positions_angstrom": {"In": [[6.654, 8.068, 3.501], [9.381, 4.407, 4.456], [9.115, 9.784, 0.853], [9.143, 10.353, 5.88], [5.155, 0.058, 1.712], [10.539, 4.399, 7.349], [6.633, 2.729, 7.065], [1.719, 4.419, 3.862], [7.373, 4.894, 1.838], [5.378, 8.357, 8.087], [4.753, 5.746, 5.088], [4.436, 2.14, 4.062], [1.194, 6.713, 10.197], [7.221, 2.564, 10.626], [6.077, 10.854, 5.69], [0.008, 7.222, 5.503], [8.831, 8.337, 8.479], [10.48, 1.096, 9.084], [2.648, 9.552, 10.36], [6.299, 7.503, 0.22]], "O": [[4.199, 10.043, 9.095], [7.914, 3.848, 5.897], [6.406, 0.629, 0.015], [2.645, 7.713, 0.428], [0.04, 3.364, 5.482], [2.469, 0.418, 7.128], [5.283, 8.809, 1.658], [4.431, 10.808, 3.88], [1.578, 10.77, 4.788], [5.37, 6.21, 1.737], [10.687, 5.991, 0.914], [6.089, 3.562, 1.133], [5.116, 6.73, 9.569], [5.104, 1.792, 5.956], [3.622, 4.268, 10.669], [2.687, 5.589, 5.36], [8.436, 1.671, 9.043], [4.419, 7.016, 6.862], [9.897, 0.204, 4.066], [8.93, 3.646, 0.488], [8.793, 0.826, 1.518], [9.186, 10.145, 9.749], [2.803, 1.66, 10.054], [7.254, 7.282, 7.708], [2.218, 8.736, 3.192], [0.824, 2.678, 7.941], [2.832, 5.357, 8.609], [4.477, 7.781, 4.03], [5.937, 0.95, 8.113], [3.72, 3.021, 8.109], [6.695, 6.518, 4.917], [7.714, 5.991, 0.083], [0.584, 0.611, 1.939], [8.955, 2.884, 3.105], [7.688, 9.956, 7.37], [1.051, 3.205, 2.141], [2.827, 5.588, 2.373], [0.15, 5.844, 3.8], [7.839, 1.185, 5.566], [6.27, 1.382, 2.927], [0.649, 6.179, 7.17], [1.936, 8.435, 6.04], [6.324, 3.569, 9.087], [4.904, 4.178, 3.657], [10.827, 8.858, 1.54], [8.107, 8.199, 1.818], [8.82, 4.784, 8.413], [9.358, 5.939, 5.944], [10.274, 8.8, 6.929], [10.225, 8.444, 4.011], [0.374, 2.119, 10.745], [10.073, 7.219, 9.638], [4.65, 9.587, 6.383], [6.816, 8.937, 9.693], [3.728, 2.353, 1.995], [7.394, 9.851, 4.296], [8.549, 5.854, 3.103], [10.747, 0.448, 6.962], [5.649, 4.768, 6.943], [2.478, 2.622, 4.749], [3.152, 10.721, 1.096], [0.965, 10.411, 9.387], [0.514, 4.756, 9.646], [2.01, 8.091, 8.66]], "Sn": [[10.21, 2.385, 1.55], [1.159, 9.683, 7.528], [8.108, 1.032, 3.527], [4.815, 4.851, 8.899], [3.953, 1.026, 8.363], [3.318, 9.436, 4.823], [0.526, 9.974, 3.222], [2.127, 1.574, 1.088], [3.593, 7.496, 2.198], [1.22, 1.675, 5.961], [2.541, 6.659, 7.117], [4.301, 4.34, 1.668], [7.28, 10.854, 9.205], [10.009, 7.106, 2.41], [7.502, 5.687, 6.64], [9.447, 5.353, 10.25], [2.123, 3.496, 9.351]]}}, "run_times": ["melt and quench on the learned potential PET-MAD-S 1.6, 6 runs (101 atoms): 7,774 to 11,897 s each on 4 vCPUs (Intel Xeon).", "r²SCAN+rVV10 relaxation in VASP, 6 runs (101 atoms): 590 to 2,194 s each on 16 vCPUs (Intel Xeon).", "r²SCAN response to a field in VASP, 4 runs (101 atoms): 1,513 to 2,432 s each on 16 vCPUs (AMD EPYC, Intel Xeon).", "r²SCAN+rVV10 force constants in VASP, 4 runs (101 atoms): 945 to 1,874 s each on 16 vCPUs (AMD EPYC, Intel Xeon).", "r²SCAN+rVV10 elastic constants in VASP, 6 runs (101 atoms): 1,116 to 2,085 s each on 16 vCPUs (AMD EPYC, Intel Xeon).", "HSE06 levels in VASP, 4 runs (101 atoms): 258 to 405 s each on 16 vCPUs (AMD EPYC, Intel Xeon).", "r²SCAN optical spectrum in VASP, 4 runs (101 atoms): 1,442 to 2,340 s each on 16 vCPUs (AMD EPYC, Intel Xeon)."]}